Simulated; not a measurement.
{"formula": "MnTa3Te8", "space_group": "R3m", "property": "band gap", "method": {"name": "HSE06, without phonons or spin–orbit coupling", "program": "dft", "known_error": "In our tests HSE06 left no gap in two magnets that are measured to have one of about 1 eV or more."}, "notes": ["The calculation keeps the crystal's symmetry, so it could miss a gap that needs orbitals or charges to order, or atoms to pair.", "Spin–orbit coupling, which is left out, can open a gap in a partly filled 4d or 5d shell.", "The remaining notes are on the crystal's structure and ground state.", "r²SCAN+rVV10 can give a metal moments that are too large, or that the real one lacks, and can choose the wrong order."], "caution": "The crystal's structure or ground state is in some doubt; see the notes after the results.", "values": {"band_gap_eV": 0.0}, "structure": {"cell": {"a": 3.712, "c": 82.105}, "sites": [["Mn", "3a", 0, 0, 0], ["Ta", "3a", 0, 0, 0.2521], ["Ta", "3a", 0, 0, 0.5004], ["Ta", "3a", 0, 0, 0.7487], ["Te", "3a", 0, 0, 0.145], ["Te", "3a", 0, 0, 0.189], ["Te", "3a", 0, 0, 0.3933], ["Te", "3a", 0, 0, 0.4373], ["Te", "3a", 0, 0, 0.6471], ["Te", "3a", 0, 0, 0.6862], ["Te", "3a", 0, 0, 0.8967], ["Te", "3a", 0, 0, 0.9407]], "relaxed_in": "r²SCAN+rVV10", "starting_structure": "a calculated one, made by putting other elements into a structure from the Materials Project or the Crystallography Open Database and relaxing it with the learned potential PET-OMat"}, "ground_state": {"method": "r²SCAN+rVV10", "program": "dft", "energy_above_hull_meV_per_atom": 43, "band_gap_eV": 0.0, "band_gap_with_spin_orbit_eV": 0.0, "magnetic_order": "ferrimagnetic"}, "notes_on_the_results": {"notes": ["Neither spin has a gap at the Fermi level in HSE06.", "The remaining notes are on the crystal's structure and ground state.", "In its magnetic order, a distortion shifts atoms by up to 0.03 Å, which is averaged out in the structure that is given.", "Spin–orbit coupling takes the ground state's density of states at the Fermi level from 0.41 to 0.53 per eV per atom."]}, "run_times": {"this_property": ["HSE06 single point with band energies, 2 runs (48 atoms, 9 k-points, bands at 3 k-points, spin-polarised): 6.1 to 8.3 min each on 32 vCPUs (AMD EPYC).", "PBEsol+U single point, 6 runs (48 atoms, 4 k-points, spin-polarised): 71 to 91 s each on 4 vCPUs (AMD EPYC), summing to 8.3 min.", "PBEsol+U search for the lowest filling of the orbitals (48 atoms, 4 k-points, spin-polarised, light settings): 10 min on 16 vCPUs (AMD EPYC).", "Together these used 11 vCPU-hours."]}}